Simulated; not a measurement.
{"formula": "NaSmCoWO6", "space_group": "P2_1", "property": "band gap", "method": {"name": "HSE06, without phonons or spin–orbit coupling", "program": "our DFT code", "known_error": "In our tests on 44 magnetic insulators of 3d metals, HSE06 missed the measured gap, mostly an edge of absorption, by 0.7 eV on average, and was usually too wide."}, "notes": ["Whether the gap is direct is judged in the zone of the magnetic cell, which is twice as large as the crystal's primitive cell and folds its bands.", "Real 4f levels can lie within the gap, and absorb light below it.", "Excitations within a partly filled d shell can absorb light far below this gap.", "The gap with spin–orbit coupling isn't calculated, since our PAW files with 4f electrons in the core are only scalar-relativistic.", "Spin–orbit coupling, which is left out, may change this gap.", "The remaining notes are on the crystal's structure and ground state.", "Sm is calculated as trivalent, with its 4f electrons held in the core, so their moment and levels are left out. Its PAW file is pslibrary's, regenerated with an added f projector that was set by agreement with VASP.", "r²SCAN+U can choose the wrong magnetic order, or give one to a crystal that really has none."], "structure": {"cell": {"a": 5.416, "b": 5.543, "c": 7.83, "beta": 90.3}, "sites": [["Na", "2a", 0.2463, 0, 0.0007], ["Sm", "2a", 0.2626, 0.0902, 0.5002], ["Co", "2a", 0.2505, 0.5388, 0.7525], ["W", "2a", 0.2417, 0.5347, 0.2329], ["O", "2a", 0.0451, 0.2184, 0.7792], ["O", "2a", 0.0716, 0.2409, 0.2149], ["O", "2a", 0.1565, 0.5078, 0.4937], ["O", "2a", 0.33, 0.5648, 0.0107], ["O", "2a", 0.4445, 0.8079, 0.309], ["O", "2a", 0.4726, 0.8347, 0.6927]], "relaxed_in": "r²SCAN+U (U = 2.3 eV on Co and 3 eV on W)", "starting_structure": "a calculated one from the Open Quantum Materials Database"}, "values": {"band_gap_eV": 3.57, "gap_type": "indirect, but nearly direct", "least_direct_gap_eV": 3.59, "band_gap_with_spin_orbit_eV": null, "sizes_of_the_largest_moments_within_atomic_spheres_μB": {"Co": 2.62}}, "ground_state": {"method": "r²SCAN+U", "program": "our DFT code", "energy_above_hull_meV_per_atom": 0, "band_gap_eV": 2.88, "magnetic_order_without_4f_moments": "antiferromagnetic"}, "run_times": {"this_property": ["Our DFT code, HSE06 single point with band energies (40 atoms, 16 k-points, bands at 1 k-point, spin-polarised): 16 min on 32 vCPUs (AMD EPYC)."]}}